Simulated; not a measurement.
{"material": "amorphous Si₆₆N₃₄ at 2.551 g/cm³", "nominal_atomic_percent": {"N": 34.0, "Si": 66.0}, "how_its_cells_were_made": "Learned potentials (NEPs) cooled 6 melts of about 100 atoms (starting temperature 3000 to 3900 K) at 5.3 to 97 K/ps, at the stated density. Of several coolings of each, the amorphous one of lowest energy was annealed by the learned potential PET-MAD. The amorphous ones were 6 from NEP89. VASP, in r²SCAN+rVV10 without spin, then relaxed each glass's atoms at 0 K. Springs hindered gas molecules from forming while it was hot. The density is an input. So fast a quench leaves far more dangling bonds than a real film has, and the composition may really crystallise or unmix.", "cell": "Number 1 of 6. One cell's values scatter about the glass's.", "atoms_in_the_cell": {"N": 34, "Si": 66}, "structure": {"method": "A learned potential's quench, last relaxed in r²SCAN+rVV10 by our DFT code.", "cubic_cell_side_angstrom": 11.489, "positions_angstrom": {"N": [[4.49, 1.39, 3.25], [10.3, 0.91, 10.22], [4.62, 0.36, 10.27], [3.36, 1.8, 5.83], [8.86, 1.46, 1.2], [0.19, 0.37, 7.81], [1.62, 11.03, 5.56], [3.09, 1.64, 0.84], [8.84, 0.11, 7.86], [1.03, 4.58, 3.75], [1.87, 2.03, 3.38], [0.27, 1.28, 1.12], [4.55, 10.84, 5.26], [10.26, 11.37, 5.47], [0.42, 2.29, 5.75], [5.94, 10.9, 7.88], [9.09, 8.93, 6.83], [10.61, 2.67, 3.29], [7.78, 9.52, 9.44], [7.46, 10.76, 5.52], [5.79, 8.51, 6.2], [5.99, 1.57, 0.95], [4.45, 3.84, 1.88], [1.71, 0.51, 10.22], [3.07, 10.28, 0.43], [1.81, 2.46, 8.13], [10.3, 2.72, 7.99], [4.16, 9.26, 9.53], [9.65, 7.51, 9.32], [7.47, 0.61, 10.23], [9.25, 10.29, 0.17], [6.54, 10.33, 0.53], [7.91, 7.68, 0.07], [3.15, 11.44, 7.86]], "Si": [[0.4, 3.17, 7.3], [3.23, 8.73, 10.97], [5.72, 5.2, 6.96], [8.94, 0.49, 11.21], [4.53, 2.15, 1.67], [4.26, 4.47, 3.55], [8.04, 4.7, 9.99], [5.71, 4.72, 9.92], [4.53, 11.16, 3.48], [7.01, 3.12, 6.57], [7.49, 2.38, 4.15], [6.56, 6.78, 0.83], [3.25, 2.86, 7.24], [0.6, 2.91, 4.15], [2.68, 7.75, 4.44], [7.47, 11.1, 8.8], [0.16, 8.19, 1.76], [8.43, 8.29, 8.36], [6.42, 10.26, 2.3], [8.96, 3.87, 7.85], [0.39, 5.56, 6.82], [6.04, 5.55, 4.63], [2.5, 7.69, 2.1], [0.88, 7.94, 7.44], [10.35, 1.34, 2.2], [1.22, 4.64, 1.9], [6.08, 0.35, 11.23], [3.2, 0.09, 6.11], [9.73, 5.33, 6.05], [4.56, 6.57, 11.18], [6.22, 8.03, 2.83], [7.62, 4.57, 0.9], [9.2, 5.47, 2.42], [10.93, 9.7, 11.46], [9.4, 3.78, 4.0], [1.53, 6.97, 10.5], [3.45, 5.35, 1.49], [5.37, 3.05, 8.24], [0.25, 0.53, 6.06], [10.96, 6.1, 0.95], [7.84, 9.38, 11.19], [3.3, 5.08, 6.67], [9.13, 6.64, 10.74], [7.39, 2.39, 1.68], [5.95, 10.26, 6.2], [1.72, 0.78, 8.54], [10.87, 8.82, 3.92], [1.64, 2.24, 1.65], [2.63, 6.66, 8.32], [7.9, 6.85, 3.85], [4.62, 7.64, 9.01], [1.77, 5.65, 4.93], [3.13, 0.37, 11.19], [1.2, 9.28, 5.4], [0.23, 0.37, 11.12], [5.01, 7.67, 4.83], [8.98, 10.65, 6.41], [4.47, 10.81, 8.85], [7.76, 11.46, 3.92], [3.03, 9.89, 2.1], [3.41, 2.35, 4.2], [6.36, 7.42, 7.53], [10.03, 11.0, 3.71], [10.21, 1.03, 8.5], [9.34, 7.7, 5.49], [11.27, 8.24, 9.52]]}}, "density": {"method": "It's an input.", "g_per_cm3": 2.55}, "pressure": {"method": "The static pressure at that density, in r²SCAN+rVV10 by our DFT code.", "known_error": "It was within 1.5 GPa of VASP's in 19 films. It depends on the quench, and isn't a prediction of a deposited film's stress.", "gpa": -3.8}, "thermal_conductivity": {"method": "Calculated by the harmonic theory of Allen and Feldman, in r²SCAN+rVV10 without spin, by our plane-wave PAW DFT code. That relaxed the cell's atoms again at its volume, to 0.003 eV/Å, and found its force constants by perturbation theory, at 500 eV and the k-point (¼, ¼, ¼). They were interpolated to 4×4×4 wavevectors. The long-ranged forces of the Born charges are left out in this cell, where the filled and empty levels at that k-point, which may be a defect's, lie within 0.5 eV, and the levels there are smeared by 0.05 eV. A mode's diffusivity sums its couplings to the others by the heat flux, and we gave that sum's delta function a Gaussian's standard deviation of 1.4 meV, which is four spacings of the lower half of the modes. The modes have Bose–Einstein statistics, and the structure is frozen at every temperature. Anharmonicity, the long free paths of sound waves, any electrons' heat and a film's interfaces are left out.", "known_error": "It failed its check, and can read far too low. For 17 films of silicon nitride, silicon and carbon at room temperature, it gave a median 0.7 of the measured value, and 0.4 to 1.0 for eight in ten. It told them apart no better than one constant does. Hydrogenated silicon came out at a third of the measured value, and a bulk diamond-like carbon at under a tenth. Three carbon films read 0.8 to 1.5 at room temperature, and 0.4 to 0.9 at 100 K.", "cautions": ["Some of these results are doubtful; see the notes after them."], "at_300_k_w_per_m_k": 0.879, "along_x_y_and_z_at_300_k_w_per_m_k": [0.957, 0.718, 0.963], "by_temperature_w_per_m_k": {"100 K": 0.423, "150 K": 0.613, "200 K": 0.739, "250 K": 0.822, "300 K": 0.879, "400 K": 0.949, "500 K": 0.987, "600 K": 1.01}, "notes_on_the_results": {"cautions": ["In this cell, halving or doubling the Gaussian changes the value at 100 K by 14%."]}}, "run_times": ["r²SCAN+rVV10 relaxation, perturbation theory and Allen–Feldman sums in our DFT code (100 atoms): 574 s on 16 vCPUs (AMD EPYC)."]}